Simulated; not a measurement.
{"formula": "SrNi3", "space_group": "R-3m", "property": "magnetic moments under pressure", "method": {"name": "r²SCAN, from cells of slightly less and more volume with the shape and atoms relaxed, at 0 K", "program": "dft", "known_error": "In our tests of r²SCAN on three strongly magnetic metals, the net moment's fall with pressure was within 12% of the measured one in two of them, but three times too small in YFe₂, and in 29 crystals whose d ln m/d ln V was 1 or more, another meta-GGA found no magnetic order in half, and typically differed by a factor of two in the rest."}, "caution": "The crystal's structure or ground state is in some doubt; see the notes after the results.", "values": {"log_moment_slope_with_log_volume": 8.82, "hydrostatic_bulk_modulus_GPa": 71.3}, "structure": {"cell": {"a": 4.038, "c": 15.322}, "sites": [["Sr", "3a", 0, 0, 0], ["Ni", "3b", 0, 0, 0.5], ["Ni", "6c", 0, 0, 0.1847]], "relaxed_in": "r²SCAN", "starting_structure": "a calculated one from the Alexandria database"}, "ground_state": {"method": "r²SCAN", "program": "dft", "energy_above_hull_meV_per_atom": 27, "magnetic_order": "ferromagnetic", "kind_of_order_is_decided_in_this_method": false}, "notes_on_the_results": {"notes": ["With 2% less and more volume (steps of 0.02 in ln V), and the shape and atoms relaxed, in the same magnetic order, the pressure changes by +1.48 and −1.37 GPa, which is a bulk modulus of 71.3 GPa. Each 1% of volume changes a by 0.24% and c by 0.52%.", "The integral of the spin density's size, which is 0.35 μB per atom, changes by −20.84% when squeezed and by +14.44% when stretched, so d ln m/d ln V is 8.82. The net moment changes by −0.186 and +0.130 μB per formula unit.", "The remaining notes are on the crystal's structure and ground state.", "The magnetic order is undecided, since the lowest states are too close to rank with confidence. DFT often gives a metal weak moments that the real one lacks, so this one's may not be real."]}, "run_times": {"this_property": ["r²SCAN relaxation in a fixed cell, 5 runs (4 atoms, 4,000 k-points, spin-polarised): from 19 s (1 step) to 29 s (3 steps) on 16 vCPUs (AMD EPYC), summing to 2.1 min."]}}